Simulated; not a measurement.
{"formula": "InCr4Se8", "space_group": "F-43m", "property": "orbital make-up of the electronic states", "method": {"name": "r²SCAN, with Löwdin's projections of the states", "program": "our DFT code", "known_error": "In our tests on 61 crystals, our DFT code and VASP agreed within 0.05 eV on a centre and 1 point on a share nine times in ten, but another choice of orbitals often changes a share by 10 to 60% of itself, and typically moves a centre by 0.1 eV, or by 0.3 for an early metal's d and 0.7 for a metal's p."}, "notes": ["Our DFT code projects the states on free atoms' orbitals, made orthogonal by Löwdin's method, and our own script averages over energy, so counts and shares are approximate.", "A shell's centre is the mean energy of the middle 80% of its filled states, over all its element's atoms, and its marks are the means around their 10% and 90% points. Its count includes its share of the bonds, so a formally empty shell has one too.", "Energies are from the Fermi level, and states are counted down to −17 eV. A shell may have gaps between its marks, so its centre is a mean and needn't be a level. Weight in a distant band can pull a mark far out, and the centre too.", "Densities of states are of both spins, and are converged to about 5%, except beside narrow peaks and in dips. Those at the Fermi level are averaged over about 0.1 eV, so beside a steep edge they take in its tail.", "The rest of the states lies in shells that aren't named, such as most elements' outer s, or in no orbital, as between the atoms. Most metals' empty p shells aren't projected on, so their neighbours' counts and shares take in part of that weight.", "These states are calculated without spin–orbit coupling, which would split In 5p and Se 4p.", "The remaining notes are on the crystal's structure and ground state.", "Without a U, r²SCAN can turn an insulating sulfide or selenide with moments into a metal, as r²SCAN did GaV₄S₈ in our tests, though most such metals had no gap in HSE06 either.", "r²SCAN can give a metal moments that are too large, or that the real one lacks, and can choose the wrong order."], "structure": {"cell": {"a": 10.605}, "sites": [["In", "4a", 0, 0, 0], ["Cr", "16e", 0.3828, 0.3828, 0.3828], ["Se", "16e", 0.1397, 0.1397, 0.1397], ["Se", "16e", 0.6176, 0.6176, 0.6176]], "relaxed_in": "r²SCAN", "starting_structure": "a calculated one from the Alexandria database"}, "values": {"filled_shells": {"In 5s": {"electrons_per_atom": 1.0, "centre_eV": -6.62, "lower_mark_eV": -13.4, "upper_mark_eV": -2.9}, "In 5p": {"electrons_per_atom": 1.5, "centre_eV": null, "lower_mark_eV": null, "upper_mark_eV": -1.4}, "Cr 3d": {"electrons_per_atom": 4.7, "centre_eV": -2.03, "lower_mark_eV": -4.5, "upper_mark_eV": -0.8}, "Se 4p": {"electrons_per_atom": 4.5, "centre_eV": -2.7, "lower_mark_eV": -4.7, "upper_mark_eV": -0.9}}, "states_at_the_fermi_level_per_eV_per_atom": 0.61, "mean_states_per_eV_per_atom_in_ranges_from_the_fermi_level": {"−1.5 to 0 eV": 0.79, "−0.3 to 0 eV": 0.29, "0 to 0.3 eV": 0.27, "0 to 1.5 eV": 0.14}, "shares_at_the_fermi_level_percent": {"Se 4p": 64, "Cr 3d": 32, "the rest": 4}, "states_at_the_fermi_level_per_eV_per_atom_of_its_element": {"In 5s": 0.001, "In 5p": 0.017, "Cr 3d": 0.62, "Se 4p": 0.63}}, "ground_state": {"method": "r²SCAN", "program": "our DFT code", "energy_above_hull_meV_per_atom": 0, "magnetic_order": "ferromagnetic"}, "notes_on_the_results": {"notes": ["Part of In 5p lies far down, among the s bands, which pull its lower mark down to −13.2 eV, and can pull its centre too, which comes out at −5.99 eV, so neither is given as a value.", "Within 1.5 eV of the Fermi level the density of states, per eV and atom and averaged over about 0.1 eV, is highest (1.41) at −1.40 eV. Unaveraged, it is under 0.002, as in a gap or a very light band, from about +0.18 to +0.68 eV.", "The remaining notes are on the crystal's structure and ground state.", "The ground state's Fermi level lies about 0.1 eV below a gap of about 0.4 eV, with 1 hole between them for every 13 atoms."]}, "run_times": {"this_property": ["Our DFT code, r²SCAN single point with density of states (13 atoms, 6×6×6 k-mesh, 11×11×11 k-mesh for the density of states, spin-polarised): 74 s on 16 vCPUs (AMD EPYC)."]}}